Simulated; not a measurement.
{"formula": "Ba2SiO2S2", "space_group": "P2_1/m", "property": "orbital make-up of the electronic states", "method": {"name": "r²SCAN, with Löwdin's projections of the states", "program": "our DFT code", "known_error": "In our tests on 61 crystals, our DFT code and VASP agreed within 0.05 eV on a centre and 1 point on a share nine times in ten, but another choice of orbitals often changes a share by 10 to 60% of itself, and typically moves a centre by 0.1 eV, or by 0.3 for an early metal's d and 0.7 for a metal's p."}, "notes": ["Our DFT code projects the states on free atoms' orbitals, made orthogonal by Löwdin's method, and our own script averages over energy, so counts and shares are approximate.", "A shell's centre is the mean energy of the middle 80% of its filled states, over all its element's atoms, and its marks are the means around their 10% and 90% points. Its count includes its share of the bonds, so a formally empty shell has one too.", "Energies are from the valence-band top, and states are counted down to −12 eV, or −17 for Ba 5p. A shell may have gaps between its marks, so its centre is a mean and needn't be a level. Weight in a distant band can pull a mark far out, and the centre too.", "The shares of the highest filled and the lowest empty state are means over any states that are degenerate with them. Those within 0.3 eV can differ, since a flatter band nearby can outweigh that state.", "The rest of the states lies in shells that aren't named, such as most elements' outer s, or in no orbital, as between the atoms. Most metals' empty p shells aren't projected on, so their neighbours' counts and shares take in part of that weight.", "The empty d shell of Ba is projected on for the shares, and not for the counts.", "The d shell of Ba is wide enough to take in part of the neighbours' states, so its weight in the filled states can be too high.", "These states are calculated without spin–orbit coupling, which would split Ba 5p.", "The remaining notes are on the crystal's structure and ground state.", "The gap in r²SCAN is typically 20 to 30% too narrow, by our tests."], "caution": "Some of these results are doubtful; see the notes after them.", "structure": {"cell": {"a": 6.563, "b": 6.146, "c": 8.085, "beta": 108.3}, "sites": [["Ba", "2e", 0.1901, 0.25, 0.0265], ["Ba", "2e", 0.2257, 0.25, 0.5549], ["Si", "2e", 0.7896, 0.25, 0.2068], ["O", "4f", 0.0596, 0.5337, 0.7473], ["S", "2e", 0.5921, 0.25, 0.3718], ["S", "2e", 0.6354, 0.25, 0.9317]], "relaxed_in": "r²SCAN", "starting_structure": "a calculated one from the Open Quantum Materials Database"}, "values": {"filled_shells": {"Ba 5p": {"electrons_per_atom": 5.9, "centre_eV": -11.54, "lower_mark_eV": -12.3, "upper_mark_eV": -10.7}, "Si 3p": {"electrons_per_atom": 1.3, "centre_eV": -4.32, "lower_mark_eV": -10.1, "upper_mark_eV": -2.7}, "O 2p": {"electrons_per_atom": 5.2, "centre_eV": -2.69, "lower_mark_eV": -4.8, "upper_mark_eV": -1.2}, "S 3p": {"electrons_per_atom": 5.1, "centre_eV": -1.42, "lower_mark_eV": -4.2, "upper_mark_eV": -0.5}}, "shares_within_0.3_eV_of_the_valence_band_top_percent": {"S 3p": 84, "O 2p": 8, "Ba 5d": 3, "Si 3p": 1, "the rest": 3}, "shares_within_0.3_eV_of_the_conduction_band_bottom_percent": {"Ba 5d": 74, "S 3p": 7, "Si 3p": 6, "O 2p": 3, "the rest": 11}, "shares_of_the_highest_filled_state_percent": {"S 3p": 87, "O 2p": 7, "Si 3p": 2, "the rest": 3}, "shares_of_the_lowest_empty_state_percent": {"Ba 5d": 77, "S 3p": 7, "Si 3p": 5, "O 2p": 2, "the rest": 9}}, "ground_state": {"method": "r²SCAN", "program": "our DFT code", "energy_above_hull_meV_per_atom": 110, "magnetic_order": "none"}, "notes_on_the_results": {"notes": ["What a shell has below the lowest energy that is counted, as in the 2s bands of N, O and F, is left out, so its count can be short. That limit may run through a band here, so the marks and centres of Si 3p may depend on it.", "The highest energy at which Ba 5p holds most of the states is −10.70 eV, and the next band begins 4.60 eV above that."]}, "run_times": {"this_property": ["Our DFT code, r²SCAN single point with density of states, 2 runs (14 atoms, 4×4×4 k-mesh, 648-point k-mesh for the density of states): 31 to 36 s each on 16 vCPUs (AMD EPYC).", "Of these, the runs added for the analysis of the shells (methods run: r²SCAN) used 9.6 vCPU-minutes.", "Of these, the runs added for the analysis of the band edges (methods run: r²SCAN) used 8.3 vCPU-minutes.", "A calculation may also rest on runs that weren't added for it."]}}